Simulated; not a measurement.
{"formula": "CrTiVS4", "space_group": "Cm", "property": "relaxed structure and formation energy", "method": {"name": "r²SCAN", "program": "dft", "known_error": "On compounds other than oxides and halides in our tests, it missed measured formation enthalpies by 0.06 eV per atom and volumes by 1.6% on average. Its competing phases and elements may have used one too. Put on one zero, their energies agreed within 0.13 meV per atom in nine of ten, but about one magnetic run in fifty ended in another state."}, "notes": ["A learned potential took the relaxation's first steps, and DFT finished it. No distortion of lower symmetry was looked for, except any that an order of spins or orbitals brings, so the crystal may be unstable against one.", "The hull is built from a list of measured and predicted phases of these elements, in the same method. Most of those were relaxed by a learned potential and then loosely by DFT, which in a few left the potential's cell as it was.", "In our tests the cohesive energies of 22 transition metals missed by 0.4 eV per atom on average, and a compound carries its elements' errors in proportion.", "A label such as S1 counts that element's sites, in the structure's order.", "Our list of phases has no other structure of this formula, so none was compared.", "Its gap is called direct or indirect in the zone of the magnetic cell, which is twice as large as the crystal's primitive cell and folds its bands.", "r²SCAN can choose the wrong magnetic order, or give one to a crystal that really has none."], "caution": "Some of these results are doubtful; see the notes after them.", "values": {"formation_energy_eV_per_atom": -1.326, "energy_above_hull_meV_per_atom": 32, "cohesive_energy_eV_per_atom": 4.85, "band_gap_eV": 0.15, "gap_is_direct": false, "least_direct_gap_eV": 0.27, "density_g_per_cm3": 3.88, "volume_Å3_per_atom": 17.07, "magnetic_order": "antiferromagnetic", "kind_of_order_is_decided_in_this_method": true, "net_moment_μB_per_formula_unit": 0.0, "dimensions_of_bonding": 3, "is_polar": true, "nearest_neighbours_Å": {"Cr–S": 2.38, "Ti–S": 2.4, "V–S": 2.43}, "neighbours": {"Cr": "6 S at 2.38 to 2.47 Å and 1 V at 3.01 Å [CrS₆ octahedron, angles 85 to 95°]", "Ti": "6 S at 2.40 to 2.53 Å and 1 V at 2.90 Å [TiS₆ octahedron, angles 83 to 94°]", "V": "6 S at 2.43 to 2.54 Å, 1 Ti at 2.90 Å and 1 Cr at 3.01 Å [VS₆ octahedron, angles 85 to 93°]", "S1": "2 V at 2.45 Å, 1 Cr at 2.46 Å and 2 Ti at 2.53 Å", "S2": "2 Cr at 2.47 Å, 1 Ti at 2.51 Å and 2 V at 2.54 Å", "S3": "2 Cr at 2.38 Å, 1 Ti at 2.44 Å and 1 V at 2.48 Å", "S4": "1 Cr at 2.39 Å, 2 Ti at 2.40 Å and 1 V at 2.43 Å"}, "shortest_distances_of_other_pairs_Å": {"Cr–Ti": 3.26, "Cr–Cr": 3.47, "Ti–Ti": 3.47, "V–V": 3.47}, "lowest_mixture_of_other_formulas": [{"formula": "Cr2VS4", "space_group": "C2/m", "share_of_atoms": 0.5, "formation_energy_eV_per_atom": -1.156, "structure_is_from": "the Materials Project"}, {"formula": "Ti2VS4", "space_group": "C2/m", "share_of_atoms": 0.5, "formation_energy_eV_per_atom": -1.56, "structure_is_from": "the Materials Project"}], "energy_above_that_mixture_meV_per_atom": 32}, "structure": {"cell": {"a": 12.808, "b": 3.474, "c": 6.031, "beta": 117.1}, "sites": [["Cr", "2a", 0, 0, 0], ["Ti", "2a", 0.4828, 0, 0.4402], ["V", "2a", 0.7367, 0, 0.7228], ["S", "2a", 0.1089, 0, 0.7526], ["S", "2a", 0.3775, 0, 0.7042], ["S", "2a", 0.6203, 0, 0.2635], ["S", "2a", 0.8637, 0, 0.1682]], "relaxed_in": "r²SCAN", "before_relaxation": {"source": "a calculated one from the Open Quantum Materials Database", "space_group": "Cm", "cell": {"a": 12.59, "b": 3.335, "c": 5.98, "beta": 116.51}, "sites": [["Cr", "2a", 0, 0, 0], ["Ti", "2a", 0.4857, 0, 0.4065], ["V", "2a", 0.7405, 0, 0.7039], ["S", "2a", 0.1079, 0, 0.7334], ["S", "2a", 0.3781, 0, 0.684], ["S", "2a", 0.6288, 0, 0.248], ["S", "2a", 0.8551, 0, 0.1428]]}}, "notes_on_the_results": {"notes": ["Through its 6 S, Cr shares a face with 1 V, edges with 2 Cr and 4 Ti, and corners with 6 V. Through its 6 S, Ti shares a face with 1 V, edges with 4 Cr and 2 Ti, and corners with 6 V. Through its 6 S, V shares faces with 1 Cr and 1 Ti, edges with 2 V, and corners with 6 Cr and 6 Ti.", "The formation energy is relative to antiferromagnetic bcc Cr, ω-Ti (lower in r²SCAN than its usual form), bcc V and orthorhombic S₈.", "Calculated moments can open a gap as narrow as this crystal's in one that is really a metal, as r²SCAN's do in TaSe₂, though a real gap may also be wider."]}, "run_times": {"relaxation_and_ground_state": ["The learned potential PET-OMat, first guess at the structure, which DFT may not use (7 atoms): 16 s on 4 vCPUs (Intel Xeon).", "r²SCAN single point (7 atoms, 80 k-points, spin-polarised): 28 s on 4 vCPUs (AMD EPYC).", "r²SCAN single point (7 atoms, 384 k-points, spin-polarised, light settings): 22 s on 16 vCPUs (AMD EPYC).", "r²SCAN relaxation, 5 runs (spin-polarised): from 22 s (14 atoms, 84 k-points, 6 steps) to 1.7 min (14 atoms, 6×6×6 k-mesh, 11 steps) on 16 vCPUs (AMD EPYC), summing to 3.9 min.", "r²SCAN single point (7 atoms, 384 k-points, light settings): 16 s on 4 vCPUs (AMD EPYC).", "r²SCAN single point, 18 runs (spin-polarised): from 11 s (7 atoms, 384 k-points, light settings) to 46 s (14 atoms, 392 k-points) on 16 vCPUs (AMD EPYC), summing to 5.6 min.", "r²SCAN single point with band energies, 4 runs (14 atoms, 162 k-points, spin-polarised): from 18 s (bands at 15 k-points) to 49 s (bands at 180 k-points) on 16 vCPUs (AMD EPYC), summing to 2.0 min.", "Together these used 3.2 vCPU-hours."]}}